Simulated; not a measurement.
{"formula": "AgInW2O8", "space_group": "P2/c", "property": "lattice thermal conductivity", "of": {"temperature_K": 300}, "method": {"name": "the phonons' Boltzmann equation with three-phonon, four-phonon and isotope scattering, and wave-like tunnelling between branches, on forces from r²SCAN", "program": "The DFT code, phono3py 4.13 and FourPhonon 1.3, with our own scripts for the force constants", "known_error": "In our test of r²SCAN near 300 K on 44 crystals that are bonded in three dimensions, it lay typically 13% above single crystals' measured values and 50% above polycrystals', and one in ten was off by a factor of 2."}, "notes": ["The crystal is taken as perfectly ordered, and any mixing of its elements on one kind of site, as in a solid solution, would usually lower the conductivity, and greatly if their masses differ widely.", "The conductivity is a mean over directions, for the perfect lattice as it is at 0 K, whether or not that survives to this temperature.", "The force constants were fitted to the forces in 70 randomly displaced supercells, with Born charges found by perturbation theory with r²SCAN.", "The strongest bonds set the cubic forces' share, which says little of a loosely held atom.", "The carriers' medians are weighted by the heat that each mode carries, and that of the free path needn't be the product of the other two. These medians follow whichever modes still carry the heat, so more scattering can raise them.", "The carriers' speed along a direction is only its part that way, and the figures that name no direction are of the mean.", "Branches are counted from the lowest at each wavevector.", "The phonons' mesh has 315 wavevectors, and a listed mode's share of the heat is that of all its equivalent wavevectors together. The modes nearest Γ also stand for the longer waves that the mesh misses, so their shares, and those of the lowest frequencies, depend on the mesh.", "Tunnelling between branches is in the conductivity, and is left out of the shares of the heat and of the medians.", "The grains' walls are taken to scatter every phonon. The values by axis within one grain have the bulk crystal's tunnelling.", "Wavevectors q are in the reciprocal axes of the conventional cell.", "The values leave out spin–orbit coupling.", "The remaining notes are on the crystal's structure and ground state.", "r²SCAN puts Cu's and Ag's filled d levels too high, so such a compound's gap is typically 0.8 to 1.5 eV too narrow, and can close."], "values": {"conductivity_W_per_m_K": 2.2, "conductivity_by_axis_W_per_m_K": {"a": 1.4, "b": 1.9, "c": 3.4}, "isotopically_pure_conductivity_W_per_m_K": 2.2, "conductivity_in_100_nm_grains_W_per_m_K": 1.9, "conductivity_by_axis_within_one_100_nm_grain_W_per_m_K": {"a": 1.2, "b": 1.6, "c": 2.8}, "frequency_below_which_heat_is_carried_in_100_nm_grains_cm-1": {"50%": 63, "90%": 310}, "percent_of_heat_by_the_lowest_three_branches_in_100_nm_grains": 47, "lattice_thermal_diffusivity_mm2_per_s": 0.9, "isochoric_heat_capacity_MJ_per_m3_K": 2.49, "heat_carriers": {"median_free_path_nm": 9.9, "median_speed_km_per_s": 1.8, "median_lifetime_ps": 5.5, "percent_of_heat_capacity_that_carries_half_the_heat": 1.7}, "heat_carriers_along_the_best_direction": {"median_speed_km_per_s": 1.5, "median_lifetime_ps": 5.0, "percent_of_heat_capacity_that_carries_half_the_heat": 1.3}, "heat_carriers_along_the_worst_direction": {"median_speed_km_per_s": 1.1, "median_lifetime_ps": 4.8, "percent_of_heat_capacity_that_carries_half_the_heat": 1.0}, "frequency_below_which_heat_is_carried_cm-1": {"50%": 52, "90%": 283}, "percent_of_heat_by_frequency_cm-1": {"0 to 50": 46, "50 to 100": 28, "100 to 150": 8, "150 to 200": 4, "200 to 250": 3, "250 to 300": 3, "300 to 350": 2, "350 to 400": 2, "400 to 450": 1, "over 450": 5}, "percent_of_heat_by_branch": {"1": 17, "2": 19, "3": 19, "4": 4, "5": 3, "6": 2, "7 to 72": 36}, "modes_that_carry_the_most_heat": [{"branch": 3, "at": "q = (0, 0, 1/9)", "equivalent_wavevectors": 2, "frequency_cm-1": 38, "speed_km_per_s": 4.9, "lifetime_ps": 24, "percent_of_heat": 4.9}, {"branch": 3, "at": "q = (0, 1/7, 0)", "equivalent_wavevectors": 2, "frequency_cm-1": 34, "speed_km_per_s": 4.0, "lifetime_ps": 15, "percent_of_heat": 2.4}, {"branch": 2, "at": "q = (0, 0, 1/9)", "equivalent_wavevectors": 2, "frequency_cm-1": 20, "speed_km_per_s": 2.6, "lifetime_ps": 39, "percent_of_heat": 2.3}, {"branch": 3, "at": "q = (0, 1/7, 1/9)", "equivalent_wavevectors": 4, "frequency_cm-1": 50, "speed_km_per_s": 4.0, "lifetime_ps": 9.6, "percent_of_heat": 2.3}, {"branch": 3, "at": "q = (1/5, 0, 0)", "equivalent_wavevectors": 2, "frequency_cm-1": 28, "speed_km_per_s": 4.2, "lifetime_ps": 16, "percent_of_heat": 2.0}, {"branch": 2, "at": "q = (1/5, 1/7, 0)", "equivalent_wavevectors": 4, "frequency_cm-1": 25, "speed_km_per_s": 2.5, "lifetime_ps": 19, "percent_of_heat": 1.9}, {"branch": 2, "at": "q = (0, 1/7, 0)", "equivalent_wavevectors": 2, "frequency_cm-1": 22, "speed_km_per_s": 2.6, "lifetime_ps": 24, "percent_of_heat": 1.7}, {"branch": 2, "at": "q = (0, 1/7, 1/9)", "equivalent_wavevectors": 4, "frequency_cm-1": 27, "speed_km_per_s": 2.5, "lifetime_ps": 14, "percent_of_heat": 1.3}], "heat_capacity_weighted_anharmonic_linewidth_percent_of_frequency": 2.2, "cubic_forces_at_classical_thermal_displacements_percent_of_harmonic": 14, "four_phonon_percent_of_heat_carrying_phonons_scattering": 10, "tunnelling_percent_of_conductivity": 16}, "structure": {"cell": {"a": 10.271, "b": 5.84, "c": 5.039, "beta": 90.84}, "sites": [["Ag", "2e", 0, 0.186, 0.25], ["In", "2f", 0.5, 0.1858, 0.25], ["W", "4g", 0.2597, 0.3223, 0.7549], ["O", "4g", 0.1476, 0.1319, 0.6197], ["O", "4g", 0.1714, 0.4051, 0.0622], ["O", "4g", 0.369, 0.3961, 0.4514], ["O", "4g", 0.3847, 0.1234, 0.8963]], "relaxed_in": "r²SCAN", "starting_structure": "a calculated one from the Materials Project"}, "ground_state": {"method": "r²SCAN", "program": "dft", "energy_above_hull_meV_per_atom": 0, "magnetic_order": "none"}, "notes_on_the_results": {"notes": ["The conductivity would be 10% higher without four-phonon scattering, and unchanged in the relaxation-time approximation.", "Our own correction for the longest sound waves, which phono3py's mesh samples poorly, gives 11% of the conductivity.", "Tunnelling isn't calculated again for the mean values without four-phonon scattering, with one isotope of each element and in grains, but is held at 0.35 W/(m K).", "By the fitted force constants, the lowest optical mode at Γ is 60 cm⁻¹, moving the atoms mostly along b, with 70% of its kinetic energy on W and 24% on O; and the lowest mode of the waves that double the cell, at q = (1/2, 0, 0), is 24 cm⁻¹, moving the atoms mostly along c, with 58% of its kinetic energy on W, 20% on In and 20% on O. Under 40 cm⁻¹ the fit can be off by tens of cm⁻¹, and can hide a weak instability.", "A separate calculation of its harmonic spectrum, by frozen waves, found no imaginary mode at its own wavevectors."]}, "run_times": {"this_property": ["Drawing of randomly displaced supercells: 2 s on 4 vCPUs (Intel Xeon).", "r²SCAN single point, 72 runs: from 12 s (96 atoms, 3 k-points) to 36 s (120 atoms, 6 k-points) on 16 vCPUs (AMD EPYC), summing to 25 min.", "r²SCAN single point, 2 runs (96 atoms, 2 k-points): 24 to 25 s each on 4 vCPUs (AMD EPYC).", "r²SCAN DFPT permittivity and Born charges with their ground state (24 atoms, 48 k-points, further k-points of its own for the field's response): 35 s on 16 vCPUs (AMD EPYC).", "phono3py and FourPhonon, phonon Boltzmann transport with three-phonon scattering and randomly sampled four-phonon processes, after a fit of force constants to given forces (24 atoms, 315 three-phonon q-points): 10 min on 16 vCPUs (AMD EPYC).", "Together these used 9.5 vCPU-hours."]}}